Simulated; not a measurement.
{"film": "amorphous In–Zn oxide (In:Zn = 1:2)", "defect": "an oxygen vacancy", "method": "Plane-wave PAW DFT in VASP 6.6.1, with the potentials In_d, Ga_d_GW, Zn, O and H, at 450 eV, in a periodic amorphous cell of about 72 metal atoms, made self-consistent at the one k-point (¼, ¼, ¼). Each run begins with a rough one in PBEsol, which in a charged cell gives a BRMIX warning, as it starts from neutral atoms. Every run is a single point at a structure that r²SCAN relaxed in our DFT code, in a cell that a learned potential had quenched. A defect's structure is a minimum from a search about one site. It needn't be the lowest there, nor its charge the stable one. The cell has one defect for about 100 O, and a uniform background cancels any charge. Its O are matched to the perfect film's by the least movement, which also names any vacant site, and a distance from the defect is from the nearest of that site and its H. r²SCAN and LAK are meta-GGAs, and HSE06 is a screened hybrid. A quadrupole coupling, as NMR sees it, is C_Q = eQV_zz/h, where V_zz is the largest principal value in size of the electric field gradient at the nucleus, with the atoms at rest and no spin. η is that tensor's asymmetry, from 0 to 1, and near 1 the sign of C_Q means little. Q is 2.85783 for ²H, −25.58 for ¹⁷O, 772 for ¹¹⁵In, 107 for ⁷¹Ga and 122 for ⁶⁷Zn, in mb (Pyykkö, Mol. Phys. 116, 1328, 2018), the last good to 8%. The cores are frozen, so their polarisation is left out. The atoms described are any H, any hydroxyl's O, the nearest metal to any H on metal and, where electrons are trapped, the nearby metal or pair of metals whose spheres gain most s electrons in r²SCAN. Beside an H, those must also match the metals that hold the electrons in our DFT code. If that leaves no O or no metal, the most changed one is added, which is that within 4 Å whose 1s level the defect moves most, up or down. In, Ga and Zn count as bonded to O within 2.65, 2.35 and 2.5 Å, and to H within 2.45, 2.2 and 2.25, and H to O within 1.3.", "film's_making": "The film is modelled by 7 cubic, periodic and stoichiometric cells of 156 atoms, with no surface and no hydrogen of their own. A learned potential cooled each from a melt, at 10 K/ps from 1,900 to 700 K, at no pressure. 1 more of this film's cells was dropped for beginning to crystallise. r²SCAN relaxed the cells to zero pressure, though a cube keeps a shear stress of about 1 GPa, and aged them: it put a vacancy (neutral, and +2) or a proton at each O, or a hydride beside each metal atom, relaxed, undid that and relaxed again, and kept any form that was over 0.04 eV lower with no O–O or metal–metal bond. A wider search can still find lower ones. A sputtered or ALD film isn't made so, and its structure may differ.", "known_errors": "Against PySCF's r²SCAN with all electrons in 11 small molecules, the gradients at In, Ga and Zn were on average 10 to 12% too small with the usual potentials, and 2 to 4% with semicore ones, which free the next s and p shells. With either they were about 4% too small at O, and 3% too large at H. In four cells of amorphous InGaZnO₄, semicore potentials raised In's by 10%, Ga's by 9% and Zn's by 4%. No value here is corrected for that. In five defects' cells with the usual potentials, a cutoff of 600 eV or four k-points moved an element's in r²SCAN by under 1% on average. No larger cell was tried, and no second code has repeated a film.", "lab_check": "Against seven measured couplings of Zn, Ga and O in crystalline oxides and hydroxides, r²SCAN's median miss was 20%, which misses our bar of 15%, LAK's 20% and HSE06's 18%. r²SCAN's were 20 to 26% too small at three Ga, 43% at the one Zn, and up to 17% too large at three O. With semicore potentials, which we tried afterwards, its median miss was 18%. We found none at In or H, or in a film.", "series": "Quadrupole couplings: oxygen vacancies in amorphous In–Zn oxide (In:Zn = 1:2)", "cell": {"name": "cell 5, site 111", "atoms_with_no_defect": "In24 Zn48 O84", "side_Å": 12.48, "film's_density_g/cm³": 6.17}, "charge": "+2", "metals_about_the_vacant_site_in_the_perfect_film": "InZn3", "atoms_within_4_Å_of_the_defect_or_described_below,_by_their_numbers_in_this_cell,_xyz_in_Å": "the vacant site: 0.00 0.00 0.00; O 99: 1.21 0.68 0.91; Zn 40: -0.46 -0.13 1.78; In 14: -1.20 1.99 -0.84; Zn 41: 0.89 -2.31 -0.05; O 112: -1.43 0.20 -2.08; Zn 50: 2.11 1.16 -0.84; O 82: 0.84 2.47 -1.38; O 107: -1.00 2.64 1.17; O 135: 0.85 -2.26 -1.93; O 109: -2.33 0.05 2.13; O 73: 2.35 -1.98 1.04; In 8: 0.15 -0.70 -3.18; O 105: 0.13 -1.71 2.82; Zn 52: 2.83 -0.22 1.72; In 0: 1.04 2.47 2.09; O 144: -0.74 -3.39 0.01; O 78: -0.08 1.23 3.36; O 113: 3.22 -0.14 -1.58; O 93: -3.37 1.53 -0.62; Zn 56: -3.46 -0.25 -1.46", "about_this_form": ["The film doesn't go back once this defect is undone, so its changes include a lasting rearrangement."], "nuclei": [{"nucleus": "¹⁷O of atom 99", "is": "the most changed O within 4 Å", "neighbours_(and_how_many_O_each_metal_has)": "Zn at 2.02 Å (4 O), Zn at 2.02 Å (4 O), Zn at 2.05 Å (4 O), In at 2.15 Å (5 O)", "from_the_defect_Å": 1.66, "in_the_perfect_film": "Zn at 1.93 Å (4 O), Zn at 1.98 Å (4 O), In at 2.02 Å (5 O), Zn at 2.18 Å (5 O)", "moved_from_there_Å": 1.42, "in_the_perfect_film_in_r²SCAN": {"C_Q_MHz": -2.85, "η": 0.29}, "C_Q_MHz": {"r²SCAN": -2.76, "LAK": -2.75, "HSE06": -2.75}, "η": {"r²SCAN": 0.65, "LAK": 0.63, "HSE06": 0.71}}, {"nucleus": "⁶⁷Zn of atom 50", "is": "the most changed metal within 4 Å", "neighbours": "O at 1.87, 1.90, 2.02 and 2.23 Å; nearest metal Zn at 2.86 Å", "from_the_defect_Å": 2.55, "in_the_perfect_film": "O at 1.90, 1.93, 1.93 and 2.06 Å; nearest metal Zn at 2.91 Å", "moved_from_there_Å": 0.5, "in_the_perfect_film_in_r²SCAN": {"C_Q_MHz": 18.4, "η": 0.83}, "C_Q_MHz": {"r²SCAN": -33.9, "LAK": -34.2, "HSE06": -35.4}, "η": {"r²SCAN": 0.96, "LAK": 0.98, "HSE06": 0.91}}], "other_atoms_within_4_Å": {"columns": "the atom (and its neighbours), its distance from the defect in Å, C_Q in MHz in the perfect film in r²SCAN, the same here in r²SCAN, LAK and HSE06, and η here in r²SCAN", "rows": ["Zn 40 (4 O) 1.84 25.7 22.6 23.1 23.3 0.78", "In 14 (5 O, was 6 O) 2.47 -54 80 79 85 0.59", "Zn 41 (3 O, was 4 O) 2.47 -11.7 51.6 52.3 52.3 0.52", "O 112 (In2Zn2) 2.53 -3.24 3.44 3.20 3.64 0.70", "O 82 (InZn3) 2.95 2.08 -1.97 -1.89 -2.09 0.93", "O 107 (In3Zn) 3.06 -1.96 -2.41 -2.30 -2.55 0.75", "O 135 (In2Zn2) 3.09 1.73 1.59 1.36 1.78 0.46", "O 109 (InZn3) 3.16 -1.87 2.41 2.26 2.50 0.47", "O 73 (InZn3) 3.24 2.88 3.15 2.98 3.28 0.78", "In 8 (5 O, was 4 O) 3.26 158 -218 -217 -231 0.63", "O 105 (Zn4) 3.30 1.68 1.84 1.78 1.90 0.91", "Zn 52 (4 O) 3.32 -13.5 -13.3 -13.5 -13.8 0.77", "In 0 (5 O) 3.39 250 242 240 259 0.43", "O 144 (InZn3) 3.47 0.74 -0.97 -0.86 1.02 0.85", "O 78 (In2Zn2) 3.58 2.31 2.93 2.80 3.05 0.41", "O 113 (InZn3) 3.59 1.70 1.88 1.78 1.84 0.89", "O 93 (InZn3) 3.75 -1.49 -1.88 -1.75 -1.93 0.73", "Zn 56 (4 O) 3.76 24.8 24.6 25.1 25.1 0.20"]}, "run_times": ["r²SCAN ground state, with core levels and field gradients, in VASP, 2 runs (155 to 156 atoms): 506 to 573 s each on 16 vCPUs (AMD EPYC).", "LAK ground state, with core levels and field gradients, in VASP (155 atoms): 568 s on 16 vCPUs (AMD EPYC).", "HSE06 ground state, with core levels and field gradients, in VASP (155 atoms): 2,246 s on 16 vCPUs (Intel Xeon)."]}